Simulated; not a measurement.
{"film": "amorphous SiOCN with 11% H", "gas": "NO", "method": "Plane-wave PAW DFT in VASP 6.6.1, at Γ, in fixed periodic cells with one neutral molecule or atom of the gas. The learned potential PET-MAD-S 1.6, with D3, proposed the sites and paths, and chose the optimiser's steps. It knows no spin, so it was shown N₂ in place of NO. The search can therefore miss places where NO takes an electron from the film or reacts with it. Any structure here was then relaxed on r²SCAN+rVV10's own forces, with a cutoff of 400 eV and VASP's standard PAW datasets for most non-metals. Those settings also gave the vibrations, and leave multiple bonds such as N₂'s about 1% too long. Energies are single points at those structures, with more accurate datasets and a cutoff of 600 eV, in r²SCAN+rVV10, rev-vdW-DF2, PBE0-D3(BJ) and r²SCAN. The last lacks long-range dispersion, and any of them may prefer another site or path than the first's. NO is held in its doublet, and DFT tried it both ways round at each proposed place. Energies have no zero-point or thermal term, unless they say so.", "cells": "The film is modelled by 5 periodic cells, with no surface, which were chosen from 12 for a low energy and a wide gap. Each was built from chosen groups, with no dangling bond, by Wooten, Winer and Weaire's bond switching on our own rough springs, at a chosen 2.25 g/cm³, so its chemistry is assumed, and a deposited film has more defects. The learned potential PET-MAD-S 1.6 then relaxed each, with or without a brief anneal, and kept whichever of 40 or more local disturbances lowered it, and r²SCAN+rVV10 relaxed it to zero stress. This case tried 5 of them, with their atoms relaxed again in VASP.", "check_against_measurements": "This case has no verdict of its own. r²SCAN+rVV10's medians, with zero-point energy, were compared with measurements by marks that were set beforehand. Plain, melt-quenched amorphous SiO₂ passes, against silica glass. For He, Ne, H₂, O₂, Ar and N₂ the barriers to diffusion are off by 0.11 eV (14%) on average, and the permeabilities, at 200 to 1,000 °C, by a factor of 5. With Kr too, the permeabilities' activation energies are off by 0.16 eV (19%). Ar's barriers are too high, and O₂'s and N₂'s too low. SiO₂ of ordinary density that was built by bond switching is too open: its permeabilities are about 30 times too high, and their activation energies just miss their mark of 25%. A looser set of four barriers to diffusion, whose real films may differ from these cells, is off by 44%, and misses its mark of 35%. He's in amorphous ZrSiO₄ is within 1%, and water's is too low by under 10% in SiO₂ and by about a quarter in porous SiCOH, but H₂'s in hydrogenated carbon is six times too high. Against membranes that probably have pores or defects, with no mark, the activation energies of He and H₂ in SiC:H are six to eight times too high, and in the most methylated SiCOH, He's is about 20% too high and CO₂'s a third of the measured one. So a deposited film may pass a gas far more easily than these cells do.", "known_errors": "These are of the barrier to permeation in r²SCAN+rVV10, with percentages of the values' mean size. A case's cells scatter by 0.42 eV (37%) on average, as a standard deviation, so a median of five is itself rough. In cells of 22 films, nearly all of light elements, eight k-points or single points in a second code (our DFT code) each moved it by under 0.01 eV (under 1%) on average. Relaxing at the final settings moved it by 0.02 eV (1%), mostly through one cell that fell by a fifth. In the learned potential, eight copies of the cell with one molecule lowered it by 0.04 eV (3%) on average, and by up to 0.12 eV, in the 20 that converged. A harder search from another seed gave the same value, to 0.03 eV, in 24 of 28 cells, a lower one in two, a higher one in one, and no path in one. ", "film_alone": {"atoms_in_a_cell": {"Si": 40, "O": 40, "N": 18, "C": 10, "H": 14}, "density_g_per_cm3": 2.34, "median_gap_at_Γ_eV": {"r²SCAN+rVV10": 4.68, "rev-vdW-DF2": 4.05, "PBE0-D3(BJ)": 6.46, "r²SCAN": 4.78}}, "definitions": "A cell's path is the lowest that was found on which the gas can go on without end, in any one direction, through the periodic film. A window is a narrow place between two voids, and a top is a maximum of the energy along a path. The barrier to permeation is the highest top's energy minus the free gas's, and is negative where the whole path lies below that. The barrier to diffusion is that top's energy minus the cell's lowest site's, for a gas that has come to equilibrium among the sites. The gas has to stay whole, with no new covalent bond, though it may bind to a metal's ion, and H₂O, NH₃, HF and H₂ to any cation. Nothing here includes pinholes, cracks, grain boundaries, pores wider than a cell or transport after a reaction, any of which can carry far more in a real film. The potential searched the windows, dropping any hop in which the gas reacts, and it alone shows that a path joins up. DFT converged those of its tops that could be the highest, and their rivals, and then relaxed to both sides of the highest. A ring is a loop of the film's bonds at that top. The gas is followed in straight lines from the top to the minima on both sides, and may cross the smallest ring well before or after the top, which counts only if that ring is still whole. A larger ring is also named if one was found around the gas at the top. A top's lowest vibration is taken for the one along the path, and is left out. The gas's vibrations are harmonic, with the film held. One whose force constant is negative or under 0.05 eV/Å² is listed as soft, and is raised to that wherever it's used. The film's strain energy is that of its atoms as they stand, with the gas taken away, minus the relaxed film's. Two of the film's atoms count as bonded up to 0.33 Å beyond their covalent radii's sum, but not a metal to a metal, Si or Ge, nor two cations that only share an edge. A bond is listed as broken or made only if their distance also changes by more than 0.5 Å.", "cells_with_a_value": 5, "doubts": ["Some of these results are doubtful; see the notes after them."], "median_barrier_to_permeation_eV": {"r²SCAN+rVV10": 0.38, "rev-vdW-DF2": 0.53, "PBE0-D3(BJ)": 0.53, "r²SCAN": 0.66}, "methods_with_dispersion_agree_on_that": {"on_the_sign": true, "spread_eV": 0.15, "as_a_percent_of_r²SCAN+rVV10's": 39}, "median_barrier_to_diffusion_eV": {"r²SCAN+rVV10": 0.76, "rev-vdW-DF2": 0.9, "PBE0-D3(BJ)": 0.86, "r²SCAN": 0.81}, "r²SCAN+rVV10's_medians_with_the_gas's_zero-point_energy_eV": {"permeation": 0.43, "diffusion": 0.78}, "rough_permeability": {"about": "By transition-state theory at each cell's highest top alone: (kT/h) × (q_top/q_gas) × exp(−E/kT) × L²/(3V) ÷ RT. E is the barrier to permeation with no zero-point energy, L the path's repeat and V the cell's volume. q_top is the partition function of the gas's vibrations there, less the lowest, and q_gas the free ideal gas's in a unit volume, both from the bottoms of their wells. Every method takes r²SCAN+rVV10's vibrations. For a dilute gas, the flux through a film is this times the difference in pressure, divided by the thickness. It leaves out other paths and tops, tunnelling, the film's own motion and any change in the film on heating. It's therefore uncertain by a power of ten at best, and by many where the barrier is high, the film is cold or the cells differ. At 25 °C the median cell's lowest site would be half full at about 1e5 Pa, above which the gas isn't dilute and this may not hold.", "median_log10_of_mol_per_m_s_Pa": {"25 °C": {"r²SCAN+rVV10": -22.6, "rev-vdW-DF2": -25.2, "PBE0-D3(BJ)": -25.2, "r²SCAN": -27.2}, "200 °C": {"r²SCAN+rVV10": -19.9, "rev-vdW-DF2": -21.5, "PBE0-D3(BJ)": -21.5, "r²SCAN": -22.8}, "400 °C": {"r²SCAN+rVV10": -18.4, "rev-vdW-DF2": -19.6, "PBE0-D3(BJ)": -19.6, "r²SCAN": -20.5}}, "r²SCAN+rVV10's_in_each_cell": {"25 °C": [-16.6, -22.6, -28.9, -15.8, -43.3], "200 °C": [-16.2, -19.9, -23.9, -15.6, -33.2], "400 °C": [-15.8, -18.4, -21.4, -15.4, -27.9]}}, "by_cell": {"cell 1": {"search": "The potential tried 71 windows and relaxed 14 hops among 29 sites, in 14,484 force calls. The path repeats after 11.7 Å. DFT was run at 1 of its 5 tops, and at 0 of rival paths.", "highest_top": {"energy_above_the_free_gas_eV": {"r²SCAN+rVV10": 0.02, "rev-vdW-DF2": 0.12, "PBE0-D3(BJ)": 0.13, "r²SCAN": 0.27}, "r²SCAN+rVV10": {"it_is": "the highest of a few structures that were relaxed across the path, as no saddle converged near the proposed one", "zero-point_energy_above_the_free_gas's_eV": 0.04, "gas's_wavenumbers_per_cm": [150, 180, 190, 220, 1950], "gas's_bonds_Å": [1.168], "nearest_contacts_Å": "O···H 2.24, N···O 2.49, N···O 2.64, O···O 2.73, N···H 2.95, O···C 3.08", "gas's_Bader_charge": -0.04, "gas's_share_of_its_free_spin": 0.96, "from_its_centre_to_the_untouched_film's_nearest_atom_Å": 2.2, "film's_largest_move_Å": "H 0.15", "film's_strain_energy_eV": 0.06, "film's_bonds_changed": "none", "gas's_atoms_from_its_centre_Å": "N 0.58 -0.14 -0.17; O -0.51 0.13 0.15", "film's_atoms_within_4_Å_of_that_centre": "H -1.34 -1.00 -1.60; O 0.91 -1.21 2.05; O 1.43 1.94 -1.54; O -1.11 2.48 -1.10; N 0.93 2.76 0.89; C -1.22 -2.04 -1.92; Si 0.43 2.95 -0.74; H -0.17 -2.16 -2.19; O -0.43 -3.05 0.77; H -1.27 1.72 2.69; Si -1.56 -3.08 -0.39; Si 0.23 -2.71 2.21; H 0.34 3.27 1.55; Si 2.16 -0.58 2.88; O -2.83 -2.38 0.44; Si 2.45 2.41 1.66; H 1.03 0.00 -3.74; N 2.93 0.90 2.43"}}, "barrier_to_diffusion_eV": {"r²SCAN+rVV10": 0.37, "rev-vdW-DF2": 0.43, "PBE0-D3(BJ)": 0.42, "r²SCAN": 0.38}, "the_step_across_that_top_in_r²SCAN+rVV10": {"gas's_move_Å": 5.2, "film's_largest_move_Å": 0.0, "smallest_ring_found_that_the_gas_passes_through": "Si₈CN₂O₅", "top_above_the_minima_on_its_two_sides,_at_the_relaxations'_settings_eV": [0.36, 0.34]}}, "cell 2": {"search": "The potential tried 72 windows and relaxed 36 hops among 43 sites, in 25,431 force calls. The path repeats after 16.4 Å. DFT was run at 3 of its 6 tops, and at 2 of rival paths.", "highest_top": {"energy_above_the_free_gas_eV": {"r²SCAN+rVV10": 0.38, "rev-vdW-DF2": 0.53, "PBE0-D3(BJ)": 0.53, "r²SCAN": 0.66}, "r²SCAN+rVV10": {"it_is": "a converged saddle", "zero-point_energy_above_the_free_gas's_eV": 0.05, "gas's_wavenumbers_per_cm": [160, 190, 220, 270, 1950], "gas's_bonds_Å": [1.166], "nearest_contacts_Å": "N···O 2.30, O···H 2.32, O···H 2.37, O···H 2.39, O···O 2.56, N···H 2.68", "gas's_Bader_charge": -0.06, "gas's_share_of_its_free_spin": 0.95, "from_its_centre_to_the_untouched_film's_nearest_atom_Å": 2.16, "film's_largest_move_Å": "O 0.19", "film's_strain_energy_eV": 0.17, "film's_bonds_changed": "none", "gas's_atoms_from_its_centre_Å": "N -0.19 -0.33 -0.49; O 0.17 0.29 0.43", "film's_atoms_within_4_Å_of_that_centre": "O 0.73 1.31 -1.82; H -1.90 1.34 0.90; O -0.80 -1.68 1.76; H 1.41 -0.83 2.04; H 2.41 0.34 1.26; H -1.99 1.49 -1.29; H -2.77 -0.12 0.47; C -2.56 0.57 1.30; Si -1.58 -0.44 2.51; O 2.05 -2.27 -0.52; Si 2.02 0.44 -2.32; C 2.46 -0.56 1.87; O 3.01 0.30 -0.99; O -0.43 0.34 3.37; Si -0.32 2.09 -2.81; C -1.88 2.45 -1.82; Si 1.44 -2.66 -1.99; H 2.23 2.87 0.04; Si 3.09 -1.90 0.72; N -0.21 -3.29 -1.76; C 1.46 -1.11 -3.33; H -1.74 3.24 -1.07; H 1.03 3.54 -1.05; Si -0.64 -3.25 2.04; O -0.77 0.89 -3.79"}}, "barrier_to_diffusion_eV": {"r²SCAN+rVV10": 0.76, "rev-vdW-DF2": 0.9, "PBE0-D3(BJ)": 0.86, "r²SCAN": 0.81}, "the_step_across_that_top_in_r²SCAN+rVV10": {"gas's_move_Å": 3.6, "film's_largest_move_Å": 0.3, "smallest_ring_found_that_the_gas_passes_through": "Si₁₀C₂N₂O₆", "top_above_the_minima_on_its_two_sides,_at_the_relaxations'_settings_eV": [0.1, 0.57]}}, "cell 3": {"search": "The potential tried 71 windows and relaxed 15 hops among 25 sites, in 16,882 force calls. The path repeats after 11.6 Å. DFT was run at 1 of its 4 tops, and at 0 of rival paths.", "highest_top": {"energy_above_the_free_gas_eV": {"r²SCAN+rVV10": 0.74, "rev-vdW-DF2": 0.88, "PBE0-D3(BJ)": 0.82, "r²SCAN": 1.01}, "r²SCAN+rVV10": {"it_is": "a converged saddle", "zero-point_energy_above_the_free_gas's_eV": 0.05, "gas's_wavenumbers_per_cm": [130, 220, 240, 280, 1920], "gas's_bonds_Å": [1.17], "nearest_contacts_Å": "N···H 2.33, O···H 2.47, N···H 2.57, O···O 2.61, N···C 2.66, N···O 2.66", "gas's_Bader_charge": -0.07, "gas's_share_of_its_free_spin": 0.96, "from_its_centre_to_the_untouched_film's_nearest_atom_Å": 1.96, "film's_largest_move_Å": "H 1.41", "film's_strain_energy_eV": 0.43, "film's_bonds_changed": "none", "gas's_atoms_from_its_centre_Å": "N 0.10 0.57 -0.23; O -0.08 -0.50 0.20", "film's_atoms_within_4_Å_of_that_centre": "H 0.54 -0.43 -2.28; H 0.45 -0.28 2.60; N -2.66 0.19 -0.01; Si -2.16 0.94 1.40; O -0.86 1.74 1.97; O 2.28 -1.62 0.25; Si 2.59 -0.25 1.17; C 1.03 0.43 -2.72; H 0.31 1.26 -2.70; N 2.94 0.97 -0.05; C 1.48 0.04 2.78; H -3.05 0.82 -0.71; O -2.13 -1.90 -1.54; Si 2.49 1.09 -1.79; Si -3.06 -1.43 -0.31; O -2.40 -0.17 2.58; O 1.28 -2.49 -2.23; Si 2.37 -2.73 -0.98; N -2.76 -2.38 1.08; O 2.07 2.66 -1.94; H 1.91 -0.79 3.37"}}, "barrier_to_diffusion_eV": {"r²SCAN+rVV10": 1.12, "rev-vdW-DF2": 1.25, "PBE0-D3(BJ)": 1.16, "r²SCAN": 1.18}, "the_step_across_that_top_in_r²SCAN+rVV10": {"gas's_move_Å": 4.6, "film's_largest_move_Å": 0.5, "smallest_ring_found_that_the_gas_passes_through": "Si₈C₂NO₅", "top_above_the_minima_on_its_two_sides,_at_the_relaxations'_settings_eV": [0.9, 0.37]}}, "cell 4": {"search": "The potential tried 72 windows and relaxed 59 hops among 59 sites, in 27,229 force calls. The path repeats after 11.5 Å. DFT was run at 1 of its 8 tops, and at 5 of rival paths. It found a dip beside the highest, and so searched on beyond that.", "highest_top": {"energy_above_the_free_gas_eV": {"r²SCAN+rVV10": -0.02, "rev-vdW-DF2": 0.09, "PBE0-D3(BJ)": 0.08, "r²SCAN": 0.24}, "r²SCAN+rVV10": {"it_is": "a converged saddle", "zero-point_energy_above_the_free_gas's_eV": 0.04, "gas's_wavenumbers_per_cm": [110, 150, 210, 230, 1940], "gas's_bonds_Å": [1.169], "nearest_contacts_Å": "N···H 2.02, O···H 2.43, N···O 2.52, O···N 2.88, O···N 2.91, O···O 2.92", "gas's_Bader_charge": -0.05, "gas's_share_of_its_free_spin": 0.96, "from_its_centre_to_the_untouched_film's_nearest_atom_Å": 1.88, "film's_largest_move_Å": "H 0.42", "film's_strain_energy_eV": 0.07, "film's_bonds_changed": "none", "gas's_atoms_from_its_centre_Å": "N 0.01 0.62 0.09; O -0.01 -0.54 -0.08", "film's_atoms_within_4_Å_of_that_centre": "H -1.76 0.36 -0.84; O 2.25 1.35 -0.78; N -2.75 0.18 -0.74; N 1.77 -0.56 2.19; H 0.27 -2.84 0.64; O -0.86 -0.80 2.84; Si 0.52 -1.67 2.64; O 2.63 -1.80 -0.06; O 1.49 -1.77 -2.31; N 0.52 -3.08 1.60; O -2.74 -1.56 1.55; O -0.53 -0.25 -3.50; Si 3.12 -1.10 1.30; Si -3.49 -0.40 0.69; Si 2.02 1.05 2.83; Si 3.10 1.97 0.50; N 2.18 2.51 1.84; Si 0.99 -0.87 -3.59; Si 3.04 0.87 -2.15; O 0.67 1.26 3.65; Si 2.97 -1.99 -1.63"}}, "barrier_to_diffusion_eV": {"r²SCAN+rVV10": 0.35, "rev-vdW-DF2": 0.42, "PBE0-D3(BJ)": 0.39, "r²SCAN": 0.39}, "the_step_across_that_top_in_r²SCAN+rVV10": {"gas's_move_Å": 0.1, "film's_largest_move_Å": 1.2, "top_above_the_minima_on_its_two_sides,_at_the_relaxations'_settings_eV": [0.14, 0.02]}}, "cell 5": {"search": "The potential tried 71 windows and relaxed 14 hops among 63 sites, in 15,564 force calls. The path repeats after 11.4 Å. DFT was run at 1 of its 2 tops, and at 0 of rival paths.", "highest_top": {"energy_above_the_free_gas_eV": {"r²SCAN+rVV10": 1.57, "rev-vdW-DF2": 1.72, "PBE0-D3(BJ)": 1.71, "r²SCAN": 1.85}, "r²SCAN+rVV10": {"it_is": "a converged saddle", "zero-point_energy_above_the_free_gas's_eV": 0.06, "gas's_wavenumbers_per_cm": [170, 200, 260, 380, 1950], "gas's_bonds_Å": [1.166], "nearest_contacts_Å": "N···O 2.40, O···O 2.43, N···O 2.43, O···O 2.46, O···O 2.71, O···Si 2.86", "gas's_Bader_charge": -0.05, "gas's_share_of_its_free_spin": 0.96, "from_its_centre_to_the_untouched_film's_nearest_atom_Å": 1.8, "film's_largest_move_Å": "H 1.37", "film's_strain_energy_eV": 0.8, "film's_bonds_changed": "none", "gas's_atoms_from_its_centre_Å": "N -0.09 -0.16 -0.60; O 0.08 0.14 0.52", "film's_atoms_within_4_Å_of_that_centre": "O 1.19 -2.02 0.21; O -1.82 1.55 -0.55; O 0.88 2.33 -0.13; O -1.37 -1.73 1.20; Si -0.63 2.68 -0.65; Si -0.13 -2.69 0.87; O 2.78 0.33 0.57; Si 2.40 1.84 0.01; Si -2.78 -1.10 1.66; N -3.57 -0.16 0.45; Si -3.27 1.50 0.24; Si 2.56 -2.62 -0.43; O -0.58 -3.69 -0.34; O 2.95 1.92 -1.52; O -1.16 3.66 0.53; H -0.93 2.46 -2.92; O -2.56 -0.17 2.98; N -0.60 3.19 -2.29; N 3.53 -1.44 -1.18; O -0.28 2.69 2.95"}}, "barrier_to_diffusion_eV": {"r²SCAN+rVV10": 1.95, "rev-vdW-DF2": 2.07, "PBE0-D3(BJ)": 2.03, "r²SCAN": 2.0}, "the_step_across_that_top_in_r²SCAN+rVV10": {"gas's_move_Å": 6.5, "film's_largest_move_Å": 0.1, "smallest_ring_found_that_the_gas_passes_through": "Si₇N₂O₅", "top_above_the_minima_on_its_two_sides,_at_the_relaxations'_settings_eV": [1.94, 1.9]}}}, "notes_on_the_results": {"doubts": ["Across cell 4's highest top the gas's centre moves only 0.1 Å, so there it only turns or shifts, and a lower path may avoid that."]}, "run_times": ["r²SCAN+rVV10 relaxation and vibrations of the free gas, in VASP (2 atoms): 623 s on 16 vCPUs (Intel Xeon).", "single points in r²SCAN+rVV10, then rev-vdW-DF2, then r²SCAN, then PBE0-D3(BJ), in VASP, 16 runs (2 to 124 atoms): 379 to 4,790 s each on 16 vCPUs (AMD EPYC, Intel Xeon).", "r²SCAN+rVV10 relaxation of the film alone, in VASP, 7 runs (122 atoms): 182 to 1,716 s each on 16 vCPUs (AMD EPYC, Intel Xeon).", "the search for sites and paths with the learned potential PET-MAD-S 1.6, 5 runs (124 atoms): 2,860 to 7,266 s each on 16 vCPUs (AMD EPYC, Intel Xeon).", "r²SCAN+rVV10 relaxation of the gas at a site, in VASP, 36 runs (124 atoms): 401 to 6,607 s each on 16 vCPUs (AMD EPYC, Intel Xeon).", "r²SCAN+rVV10 search for the saddle at a top, in VASP, 29 runs (124 atoms): 856 to 9,505 s each on 16 vCPUs (AMD EPYC, Intel Xeon).", "r²SCAN+rVV10 relaxations from both sides of the highest top, in VASP, 5 runs (124 atoms): 1,327 to 8,903 s each on 16 vCPUs (AMD EPYC, Intel Xeon).", "single points in r²SCAN+rVV10, in VASP, 10 runs (122 atoms): 195 to 542 s each on 16 vCPUs (AMD EPYC, Intel Xeon).", "r²SCAN+rVV10 vibrations of the gas in the held film, in VASP, 10 runs (124 atoms): 1,626 to 5,405 s each on 16 vCPUs (AMD EPYC, Intel Xeon)."]}